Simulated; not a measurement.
{"material": "WSSe on Mo₀.₂₅W₀.₇₅S₂", "family": "stacked monolayers of transition-metal dichalcogenides", "design": {"first": "Mo0.25W0.75S2", "second": "WSSe"}, "what": "The band offsets of one monolayer on another. The barrier for an electron is the second sheet's conduction edge less the first's, and for a hole the first's valence edge less the second's. Where a sheet's two faces are of different elements, the one named last faces the other sheet. A polar sheet's free structure may be given either way up. No sheet's stability was tested. Structures are Cartesian, in Å.", "method": "Each free sheet is relaxed in r²SCAN+rVV10 within its structure type, after a rough relaxation in PBEsol. Its band edges against the vacuum are HSE06's, with r²SCAN's shift by spin–orbit coupling. A slightly strained common cell, relaxed in r²SCAN+rVV10, adds the dipole that joining makes. It stands for a twisted or incommensurate stack, on which the spacing and binding depend. The sheets' mixing of states and screening of each other are left out, as are excitons, and an alloy is one ordered cell. All is in VASP, without spin polarisation.", "check_against_measurements": {"summary": "Five measured barriers for electrons, all between dichalcogenides of Mo, W or Pt, were missed by 0.07 eV on average, and the difference between two that share a sheet by 0.13 eV, against 0.29 for predicting no change. Three are differences of excitons' energies that neglect their binding, so are probably too small (Baranowski 2017, Catanzaro 2023, Zhao 2024), one is converted from a valence offset (Li 2021, with Goryca 2019's gaps), and the only one from tunnelling spectra was missed by 0.26 eV (Zhang 2025). No polar sheet, no sheet of Zr, Hf or Pd, and no gap or binding energy was checked.", "properties": {"barrier for electrons": {"bar": "missed, with only five measured junctions and four independent changes, where it asks for six of each (their error in a change was 0.13 eV, against 0.29 for predicting none)", "least_change_taken_as_resolved": "0.3 eV"}}, "failed": {"barrier for holes": "an error in a change of 1.12 eV, against a bar of 0.35 and 1.07 for predicting no change, mostly through three doubtful measurements among nine"}}, "first": {"name": "Mo0.25W0.75S2", "formula": "MoW3S8", "structure_type": "trigonal prisms, with the metals ordered in a 2×2 cell", "edges_against_the_facing_vacuum_eV": {"r2SCAN": {"valence": -5.96, "conduction": -4.065}, "HSE06": {"valence": -6.17, "conduction": -3.912}, "HSE06_with_spin_orbit_shift": {"valence": -5.996, "conduction": -3.948}}, "edges_in_this_cell's_zone": ["K", "K"], "gap_eV": 2.048, "least_direct_gap_eV": 2.048, "vacuum_rise_from_far_to_facing_side_eV": -0.0, "before_relaxing": {"symbols": ["S", "Mo", "S", "S", "W", "S", "S", "W", "S", "S", "W", "S"], "cell": [[6.3142, 0.0, 0.0], [-3.1571, 5.468258, 0.0], [0.0, 0.0, 17.153204]], "positions": [[-0.0, 1.822753, 7.0], [0.0, 0.0, 8.576602], [-0.0, 1.822753, 10.153204], [-1.57855, 4.556881, 7.0], [-1.57855, 2.734129, 8.576602], [-1.57855, 4.556881, 10.153204], [3.1571, 1.822753, 7.0], [3.1571, 0.0, 8.576602], [3.1571, 1.822753, 10.153204], [1.57855, 4.556881, 7.0], [1.57855, 2.734129, 8.576602], [1.57855, 4.556881, 10.153204]]}, "relaxed": {"symbols": ["S", "Mo", "S", "S", "W", "S", "S", "W", "S", "S", "W", "S"], "cell": [[6.348721, 0.0, 0.0], [-3.17436, 5.498154, 0.0], [0.0, 0.0, 17.122658]], "positions": [[-0.0, 1.835131, 7.0], [-0.0, 0.0, 8.561329], [-0.0, 1.835131, 10.122658], [-1.58509, 4.580588, 7.0], [-1.58176, 2.752206, 8.561329], [-1.58509, 4.580588, 10.122658], [3.17436, 1.832718, 7.002283], [-0.0, 5.491895, 8.561329], [3.17436, 1.832718, 10.120376], [1.58509, 4.580588, 7.0], [1.58176, 2.752206, 8.561329], [1.58509, 4.580588, 10.122658]]}}, "second": {"name": "WSSe", "formula": "WSeS", "structure_type": "trigonal prisms, like MoS₂", "edges_against_the_facing_vacuum_eV": {"r2SCAN": {"valence": -5.272, "conduction": -3.432}, "HSE06": {"valence": -5.459, "conduction": -3.272}, "HSE06_with_spin_orbit_shift": {"valence": -5.229, "conduction": -3.325}}, "edges_in_this_cell's_zone": ["K", "K"], "gap_eV": 1.904, "least_direct_gap_eV": 1.904, "vacuum_rise_from_far_to_facing_side_eV": -0.709, "before_relaxing": {"symbols": ["S", "W", "Se"], "cell": [[3.1702, 0.0, 0.0], [-1.5851, 2.745474, 0.0], [0.0, 0.0, 17.387262]], "positions": [[0.0, 1.830316, 7.0], [0.0, 0.0, 8.583144], [0.0, 1.830316, 10.387262]]}, "relaxed": {"symbols": ["S", "W", "Se"], "cell": [[3.237731, 0.0, 0.0], [-1.618866, 2.803957, 0.0], [0.0, 0.0, 17.230382]], "positions": [[-0.0, 1.869305, 7.0], [-0.0, 0.0, 8.529773], [-0.0, 1.869305, 10.230382]]}}, "alignment": "type II, with electrons in Mo₀.₂₅W₀.₇₅S₂ and holes in WSSe, 1.35 eV apart", "barriers_from_first_into_second_eV": {"electron": 0.558, "hole": -0.702}, "stack": {"principal_strains": [[0.0313, 0.0313], [-0.0286, -0.0286]], "spacing_A": 3.474, "rigid_binding_meV_per_A2": 18.05, "rise_of_second_sheet_by_the_dipole_eV": -0.065, "before_relaxing": {"symbols": ["S", "Mo", "S", "S", "W", "S", "S", "W", "S", "S", "W", "S", "S", "Mo", "S", "S", "W", "S", "S", "W", "S", "S", "W", "S", "S", "Mo", "S", "S", "W", "S", "S", "W", "S", "S", "W", "S", "S", "W", "Se", "S", "W", "Se", "S", "W", "Se", "S", "W", "Se", "S", "W", "Se", "S", "W", "Se", "S", "W", "Se", "S", "W", "Se", "S", "W", "Se", "S", "W", "Se", "S", "W", "Se", "S", "W", "Se", "S", "W", "Se"], "cell": [[11.340116, 0.0, 0.0], [5.670057, 9.820829, 0.0], [0.0, 0.0, 23.69204]], "positions": [[1.892508, 0.0, 7.0], [0.0, 0.0, 8.561329], [1.892508, 0.0, 10.122658], [4.723804, 1.63465, 7.0], [2.838256, 1.631215, 8.561329], [4.723804, 1.63465, 10.122658], [7.560077, 6.54722, 7.002283], [5.663603, 1e-06, 8.561329], [7.560077, 6.54722, 10.120376], [10.393861, 8.186181, 7.0], [8.508313, 8.189615, 8.561329], [10.393861, 8.186181, 10.122658], [7.562566, 3.27361, 7.0], [5.670058, 3.27361, 8.561329], [7.562566, 3.27361, 10.122658], [10.393861, 4.90826, 7.0], [8.508314, 4.904825, 8.561329], [10.393861, 4.90826, 10.122658], [7.560078, 1e-06, 7.002283], [11.333661, 3.27361, 8.561329], [7.560078, 1e-06, 10.120376], [10.393862, 1.638961, 7.0], [8.508314, 1.642395, 8.561329], [10.393862, 1.638961, 10.122658], [13.232624, 6.54722, 7.0], [11.340116, 6.54722, 8.561329], [13.232624, 6.54722, 10.122658], [4.723803, 8.181869, 7.0], [14.178371, 8.178435, 8.561329], [4.723803, 8.181869, 10.122658], [1.890019, 3.273611, 7.002283], [5.663603, 6.54722, 8.561329], [1.890019, 3.273611, 10.120376], [4.723803, 4.912571, 7.0], [2.838255, 4.916005, 8.561329], [4.723803, 4.912571, 10.122658], [12.95859, 7.9763, 16.69204], [14.267065, 9.235381, 15.162267], [12.95859, 7.9763, 13.461658], [12.086274, 4.954507, 16.69204], [13.394749, 6.213587, 15.162267], [12.086274, 4.954507, 13.461658], [11.213957, 1.932713, 16.69204], [12.522433, 3.191794, 15.162267], [11.213957, 1.932713, 13.461658], [9.905482, 7.220852, 16.69204], [11.213957, 8.479933, 15.162267], [9.905482, 7.220852, 13.461658], [9.033166, 4.199058, 16.69204], [10.341641, 5.458139, 15.162267], [9.033166, 4.199058, 13.461658], [8.160849, 1.177265, 16.69204], [9.469325, 2.436345, 15.162267], [8.160849, 1.177265, 13.461658], [6.852374, 6.465404, 16.69204], [8.160849, 7.724484, 15.162267], [6.852374, 6.465404, 13.461658], [5.980057, 3.44361, 16.69204], [7.288533, 4.702691, 15.162267], [5.980057, 3.44361, 13.461658], [5.107741, 0.421816, 16.69204], [6.416216, 1.680897, 15.162267], [5.107741, 0.421816, 13.461658], [3.799266, 5.709955, 16.69204], [5.107741, 6.969036, 15.162267], [3.799266, 5.709955, 13.461658], [2.926949, 2.688161, 16.69204], [4.235425, 3.947242, 15.162267], [2.926949, 2.688161, 13.461658], [7.72469, 9.487197, 16.69204], [3.363108, 0.925448, 15.162267], [7.72469, 9.487197, 13.461658], [16.011698, 8.731749, 16.69204], [0.31, 0.17, 15.162267], [16.011698, 8.731749, 13.461658]]}, "relaxed": {"symbols": ["S", "Mo", "S", "S", "W", "S", "S", "W", "S", "S", "W", "S", "S", "Mo", "S", "S", "W", "S", "S", "W", "S", "S", "W", "S", "S", "Mo", "S", "S", "W", "S", "S", "W", "S", "S", "W", "S", "S", "W", "Se", "S", "W", "Se", "S", "W", "Se", "S", "W", "Se", "S", "W", "Se", "S", "W", "Se", "S", "W", "Se", "S", "W", "Se", "S", "W", "Se", "S", "W", "Se", "S", "W", "Se", "S", "W", "Se", "S", "W", "Se"], "cell": [[11.340116, 0.0, 0.0], [5.670057, 9.820829, 0.0], [0.0, 0.0, 23.834186]], "positions": [[1.895586, -3.1e-05, 7.0], [-0.000635, -0.000108, 8.529837], [1.894722, 0.002459, 10.055243], [4.722064, 1.631911, 7.000624], [2.839227, 1.630386, 8.530939], [4.722103, 1.634021, 10.061913], [7.560123, 6.547328, 7.00306], [5.661539, 0.000537, 8.531082], [7.563888, 6.547383, 10.054866], [10.392132, 8.188869, 7.000592], [8.510076, 8.191873, 8.530652], [10.394053, 8.19227, 10.061013], [7.56583, 3.273619, 7.000722], [5.67034, 3.273638, 8.53057], [7.566073, 3.273011, 10.062931], [10.392355, 4.905467, 7.00084], [8.510017, 4.902691, 8.531253], [10.39211, 4.906353, 10.063109], [7.560047, -0.000162, 7.003495], [11.330979, 3.273861, 8.531765], [7.559256, -0.000993, 10.059088], [10.39238, 1.641578, 7.000406], [8.508603, 1.643889, 8.530834], [10.38803, 1.6412, 10.059225], [13.235775, 6.547219, 7.000851], [11.340399, 6.547271, 8.531852], [13.236612, 6.545656, 10.0633], [16.062367, 8.179114, 7.000132], [14.178911, 8.175911, 8.531394], [16.062459, 8.175359, 10.056767], [13.230089, 3.273644, 7.003529], [5.661997, 6.546362, 8.530711], [13.227737, 3.274468, 10.05882], [4.722201, 4.91549, 7.000626], [14.179448, 4.917743, 8.532066], [4.72398, 4.913164, 10.06167], [12.958711, 7.975674, 16.833782], [14.266379, 9.235861, 15.271183], [12.958329, 7.976699, 13.53196], [12.086379, 4.955329, 16.833413], [13.395108, 6.214102, 15.269576], [12.086874, 4.95482, 13.531207], [11.214421, 1.932949, 16.833461], [12.523703, 3.192436, 15.270687], [11.21763, 1.933787, 13.536087], [9.905842, 7.220909, 16.833249], [11.214164, 8.479384, 15.269944], [9.903915, 7.217948, 13.533993], [9.032869, 4.198771, 16.833044], [10.341513, 5.457495, 15.270312], [9.033052, 4.199008, 13.531961], [8.159924, 1.177366, 16.833093], [9.469475, 2.436647, 15.270388], [8.162022, 1.179137, 13.532963], [6.852409, 6.465249, 16.833931], [8.160743, 7.723044, 15.272558], [6.84867, 6.465245, 13.53706], [5.980061, 3.443384, 16.833101], [7.288287, 4.701568, 15.270039], [5.978544, 3.443559, 13.531302], [5.108008, 0.422169, 16.832743], [6.415969, 1.681273, 15.269041], [5.10831, 0.419369, 13.532361], [3.799095, 5.709978, 16.833486], [5.106401, 6.970126, 15.272358], [3.79748, 5.712031, 13.533024], [2.927103, 2.687656, 16.832817], [4.235364, 3.947747, 15.26991], [2.928915, 2.686709, 13.533141], [7.724893, 9.48721, 16.833584], [3.364503, 0.924956, 15.271341], [7.725749, 9.485143, 13.539617], [16.011635, 8.732209, 16.834186], [0.309706, 0.170505, 15.27261], [16.011374, 8.734712, 13.538568]]}}, "run_times": ["r²SCAN+rVV10 relaxation of a free sheet in VASP, on 5×5 k-points (12 atoms): 1,694 s on 16 vCPUs (AMD EPYC).", "r²SCAN and HSE06 bands of a free sheet in VASP, on 6×6 k-points (12 atoms): 238 s on 60 vCPUs (Intel Xeon).", "r²SCAN bands of a free sheet with spin–orbit coupling in VASP, on 6×6 k-points (12 atoms): 165 s on 60 vCPUs (Intel Xeon).", "r²SCAN+rVV10 relaxation of a free sheet in VASP, on 10×10 k-points (3 atoms): 328 s on 16 vCPUs (Intel Xeon).", "r²SCAN and HSE06 bands of a free sheet in VASP, on 18×18 k-points (3 atoms): 591 s on 16 vCPUs (AMD EPYC).", "r²SCAN bands of a free sheet with spin–orbit coupling in VASP, on 36×36 k-points (3 atoms): 524 s on 16 vCPUs (AMD EPYC).", "r²SCAN+rVV10 search for the stack's spacing in VASP, on 2×2 k-points (75 atoms): 8,824 s on 60 vCPUs (AMD EPYC).", "r²SCAN+rVV10 relaxation of the stack in VASP, on 2×2 k-points (75 atoms): 1,470 s on 60 vCPUs (AMD EPYC).", "r²SCAN+rVV10 energy and dipole of the stack in VASP, on 2×2 k-points (75 atoms): 464 s on 60 vCPUs (Intel Xeon).", "r²SCAN+rVV10 energy and dipole of the stack's lower sheet in VASP, on 2×2 k-points (36 atoms): 2,315 s on 60 vCPUs (AMD EPYC).", "r²SCAN+rVV10 energy and dipole of the stack's upper sheet in VASP, on 2×2 k-points (39 atoms): 301 s on 60 vCPUs (AMD EPYC)."]}